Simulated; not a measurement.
{"formula": "Tl2HgSnSe4", "space_group": "I-42m", "property": "lattice thermal conductivity", "of": {"temperature_K": 600}, "method": {"name": "the phonons' Boltzmann equation with three-phonon, four-phonon and isotope scattering, and wave-like tunnelling between branches, on forces from r²SCAN+rVV10", "program": "The DFT code, phono3py 4.13 and FourPhonon 1.3, with our own scripts for the force constants", "known_error": "In our tests near 300 K, some in PBEsol, crystals that were too anharmonic for this method or had imaginary modes came out at 0.3 to 4 times the measured value."}, "notes": ["The crystal is taken as perfectly ordered, and any mixing of its elements on one kind of site, as in a solid solution, would usually lower the conductivity, and greatly if their masses differ widely.", "Wavevectors q are in the reciprocal axes of the conventional cell.", "The vibrations are calculated without spin–orbit coupling, which can shift them with such heavy atoms.", "The remaining notes are on the crystal's structure and ground state.", "Without spin–orbit coupling, a narrow gap in r²SCAN+rVV10 of a compound of Sb, Te, Hg or Tl can be too wide as well as too narrow."], "caution": "Some of these results are doubtful; see the notes after them.", "values": {"conductivity_W_per_m_K": null}, "structure": {"cell": {"a": 8.029, "c": 6.931}, "sites": [["Tl", "4c", 0, 0.5, 0], ["Hg", "2a", 0, 0, 0], ["Sn", "2b", 0, 0, 0.5], ["Se", "8i", 0.1749, 0.1749, 0.2681]], "relaxed_in": "r²SCAN+rVV10", "starting_structure": "a calculated one from the Materials Project"}, "ground_state": {"method": "r²SCAN+rVV10", "program": "dft", "energy_above_hull_meV_per_atom": 0, "magnetic_order": "none"}, "notes_on_the_results": {"notes": ["The conductivity isn't settled, since in displacements as large as thermal motion's at 600 K the cubic forces are 31.2% of the harmonic ones, and we trust force constants of the lattice at rest only up to 30%. The fitted force constants give no imaginary phonon.", "Its phonons' widths are on average 28.8% of their frequencies, counting none as over 100%, where we trust this perturbation theory only up to 8%. Without four-phonon scattering, whose calculated rates are unsure once they are so high, the mean width would be 17.5%. The solution itself came to 0.23 W/(m K), as a mean over directions. That and the figures below may be far off, and count as no values. In our tests, crystals that were too anharmonic mostly came out at 0.4 to 0.9 times their measured conductivities, but CuI at 4 times. The force constants were fitted to the forces in 140 randomly displaced supercells, with Born charges found by perturbation theory with r²SCAN.", "By direction, the solution came to 0.18 W/(m K) in the plane of a and b, and 0.33 along c.", "The heat capacity is 1.47 MJ/(m³ K). In displacements as large as classical thermal motion's, the cubic forces are 31% of the harmonic ones. The strongest bonds set that figure, which says little of a loosely held atom. Over all the modes, most of which carry little heat, the phonons' widths are on average 28.8% of their frequencies, and would be 17.5% without four-phonon scattering. Four-phonon collisions make 47% of the scattering of those that carry the heat.", "Half of the heat is carried by phonons below 32 cm⁻¹, and nine tenths below 92, in a spectrum that reaches 247 and whose widest gap runs from 190 to 219. Half is carried by free paths of over 0.72 nm, in modes that hold 3.3% of the heat capacity. Half is carried by phonons that are faster than 1.1 km/s, and half by those that live longer than 0.68 ps. These medians follow whichever modes still carry the heat, so more scattering can raise them.", "By frequency, in steps of 10 cm⁻¹ from zero, the shares of the heat are 12, 24, 12, 11, 10, 8, 5, 2, 4 and 7%, with 4% above 100. By branch, counted from the lowest at each wavevector, the first 6 carry 13, 22, 13, 2, 4 and 4%, and the other 18 together 43%.", "These are the 8 modes with the largest shares of the heat on this mesh of 1,458 wavevectors, each with its number of equivalent wavevectors, its frequency, speed and lifetime, and their joint share: branch 2 at q = (1/9, 0, 1/9), ×8, 11 cm⁻¹, 1.5 km/s, 8.3 ps, 3.1%; branch 2 at q = (1/9, 0, 0), ×4, 6 cm⁻¹, 1.2 km/s, 23 ps, 3.0%; branch 3 at q = (1/9, 0, 0), ×4, 11 cm⁻¹, 2.4 km/s, 4.7 ps, 2.4%; branch 1 at q = (1/9, 0, 1/9), ×8, 9 cm⁻¹, 1.1 km/s, 10 ps, 2.0%; branch 2 at q = (1/9, 1/9, 1/9), ×8, 13 cm⁻¹, 1.4 km/s, 6.3 ps, 1.7%; branch 1 at q = (1/9, 0, 0), ×4, 5 cm⁻¹, 1.1 km/s, 16 ps, 1.7%; branch 3 at q = (1/9, 0, 1/9), ×8, 18 cm⁻¹, 2.4 km/s, 1.7 ps, 1.7%; branch 2 at q = (2/9, 1/9, 1/9), ×16, 16 cm⁻¹, 1.4 km/s, 3.6 ps, 1.6%. The modes nearest Γ also stand for the longer waves that the mesh misses, so their shares, and those of the lowest frequencies, depend on the mesh. The four-phonon rates are sampled at random, so the lifetime and share of a mode that is scattered mostly that way can be far off.", "It would be 53% higher without four-phonon scattering, the same with one isotope of each element, and the same by relaxation times, which treat every collision as resisting the flow. Tunnelling between modes gives 57% of it, or 0.13 W/(m K), which is left out of the shares of the heat above. Our own correction for the longest sound waves, which phono3py's mesh samples poorly, gives 4% of the conductivity. In grains of 100 nm, whose walls scatter every phonon, it is 0.23 W/(m K), or 100% as much. That includes 0.13 W/(m K) of tunnelling, which was calculated again with the walls' scattering added to the modes' widths. Of the heat in those grains, tunnelling aside, half is carried below 34 cm⁻¹ and nine tenths below 92, and the lowest three branches carry 45%. With tunnelling, the conductivity within such a grain is 0.18 W/(m K) along a, 0.18 along b and 0.32 along c. Tunnelling isn't calculated again for the mean values without four-phonon scattering and with one isotope of each element, but is held at 0.13 W/(m K).", "By the fitted force constants, the lowest optical mode at Γ is 25 cm⁻¹, moving the atoms mostly along c, with 61% of its kinetic energy on Tl, 18% on Se and 13% on Hg; and the lowest mode of the waves that double the cell, at the zone-boundary point q = (0, 0, 1), is 14 cm⁻¹, moving the atoms mostly perpendicular to c, with 52% of its kinetic energy on Tl and 43% on Hg. Under 40 cm⁻¹ the fit can be off by tens of cm⁻¹, and can hide a weak instability. A mode can be low because its atoms are heavy, so these shares needn't show which atom is held most loosely.", "At 600 K its phonons are strongly damped. Heat then also shifts their frequencies, which is left out, and can change the value by a third or more.", "A separate calculation of its harmonic spectrum, by frozen waves, found no imaginary mode at its own wavevectors."]}, "run_times": {"this_property": ["Drawing of randomly displaced supercells: 1 s on 4 vCPUs (AMD EPYC).", "r²SCAN+rVV10 single point, 128 runs: from 8 s (32 atoms, 2×2×2 k-mesh) to 30 s (24 atoms, 36 k-points) on 16 vCPUs (AMD EPYC), summing to 30 min.", "r²SCAN+rVV10 single point, 16 runs: from 20 s (24 atoms, 9 k-points) to 28 s (32 atoms, 6 k-points) on 4 vCPUs (AMD EPYC), summing to 6.6 min.", "r²SCAN DFPT permittivity and Born charges with their ground state (8 atoms, 5×5×5 k-mesh, 7×7×7 k-mesh for the density and further k-points of its own for the field's response): 2.6 min on 4 vCPUs (Intel Xeon 6975P-C).", "phono3py and FourPhonon, phonon Boltzmann transport with three-phonon scattering and randomly sampled four-phonon processes, after a fit of force constants to given forces (8 atoms, 1,458 three-phonon q-points): 4.8 min on 16 vCPUs (AMD EPYC).", "Together these used 9.9 vCPU-hours."]}}